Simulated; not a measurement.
{"formula": "BaCuSbTe3", "space_group": "P2_1/m", "property": "band gap under pressure", "method": {"name": "r²SCAN+rVV10, from cells of slightly less and more volume with the shape and atoms relaxed, at 0 K", "program": "dft", "known_error": "In our tests of r²SCAN on nine mostly stiff crystals without moments, the gap's dE/d ln V was on average 1.0 eV from the measured one and its dE/dP 7 meV per GPa, though a soft crystal's error per GPa can be many times that."}, "notes": ["The slopes leave out spin–orbit coupling, which can change them.", "The remaining notes are on the crystal's structure and ground state.", "r²SCAN+rVV10 puts Cu's and Ag's filled d levels too high, so such a compound's gap is typically 0.6 to 1.1 eV too narrow, and can close.", "With spin–orbit coupling a gap in r²SCAN+rVV10 is usually too narrow, so it needn't be nearer the real one than the gap without."], "values": {"gap_slope_with_pressure_meV_per_GPa": 54.6, "gap_slope_with_log_volume_eV": -1.97, "least_direct_gap_slope_with_log_volume_eV": -2.2, "hydrostatic_bulk_modulus_GPa": 36.1}, "structure": {"cell": {"a": 9.437, "b": 4.387, "c": 9.653, "beta": 104.2}, "sites": [["Ba", "2e", 0.1794, 0.25, 0.2498], ["Cu", "2e", 0.0658, 0.25, 0.5717], ["Sb", "2e", 0.6642, 0.25, 0.1473], ["Te", "2e", 0.1156, 0.25, 0.8661], ["Te", "2e", 0.5533, 0.25, 0.8223], ["Te", "2e", 0.7832, 0.25, 0.4703]], "relaxed_in": "r²SCAN+rVV10", "starting_structure": "a calculated one from the Alexandria database"}, "ground_state": {"method": "r²SCAN+rVV10", "program": "dft", "energy_above_hull_meV_per_atom": 40, "band_gap_eV": 0.56, "band_gap_with_spin_orbit_eV": 0.41, "magnetic_order": "none"}, "notes_on_the_results": {"notes": ["With 2% less and more volume (steps of 0.02 in ln V), and the shape and atoms relaxed, the pressure changes by +0.75 and −0.69 GPa, which is a bulk modulus of 36.1 GPa. Each 1% of volume changes a by 0.45%, b by 0.23% and c by 0.33%, and the angles too.", "The r²SCAN+rVV10 gap changes by +38 meV when squeezed and by −41 meV when stretched, so dE/d ln V is −1.97 eV and dE/dP is 54.6 meV per GPa.", "The least direct gap changes by +43 meV when squeezed and by −45 meV when stretched, so its dE/d ln V is −2.20 eV and its dE/dP is 61.0 meV per GPa."]}, "run_times": {"this_property": ["r²SCAN+rVV10 relaxation in a fixed cell, 9 runs (12 atoms, 100 k-points): from 14 s (4 steps) to 52 s (6 steps) on 16 vCPUs, summing to 4.7 min.", "r²SCAN+rVV10 single point with band energies, 3 runs (12 atoms, bands at 33 k-points): from 7 s (72 k-points) to 12 s (60 k-points) on 16 vCPUs, summing to 26 s.", "Together these used 81 vCPU-minutes."]}}